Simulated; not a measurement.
{"formula": "K2WF7", "space_group": "C2/c", "property": "band gap", "method": {"name": "HSE06, without phonons or spin–orbit coupling", "program": "dft", "known_error": "In our one test on a magnet of a 4d or 5d metal HSE06's gap was about 2 eV wider than the measured one, and in 44 magnetic insulators of 3d metals it missed by 0.7 eV on average."}, "notes": ["Spin–orbit coupling, which is left out, may change this gap.", "An atomic sphere holds only a third to three quarters of a 4d or 5d ion's spin.", "Coordinates of k are in the reciprocal axes of the conventional cell.", "The remaining notes are on the crystal's structure and ground state.", "The gap in r²SCAN+U may be too narrow, but a U on Mo or W can also open a gap in a crystal that is really a metal.", "The magnetic orders were compared without spin–orbit coupling, which is strong on W, and can change which is lowest.", "r²SCAN+U can choose the wrong magnetic order, or give one to a crystal that really has none.", "A U can give moments to a compound with one d electron that really has none, as it does the metal SrVO₃, and VO₂, whose ions really pair."], "caution": "The crystal's structure or ground state is in some doubt; see the notes after the results.", "structure": {"cell": {"a": 13.487, "b": 6.838, "c": 9.317, "beta": 129.99}, "sites": [["K", "8f", 0.1847, 0.0736, 0.2728], ["W", "4e", 0, 0.6113, 0.25], ["F", "4e", 0, 0.903, 0.25], ["F", "8f", 0.091, 0.355, 0.0155], ["F", "8f", 0.1159, 0.381, 0.3634], ["F", "8f", 0.1525, 0.318, 0.7828]], "relaxed_in": "r²SCAN+U (U = 3 eV on W)", "starting_structure": "a calculated one from the Alexandria database"}, "values": {"band_gap_eV": 1.96, "gap_type": "direct", "valence_top_at": "zone-boundary point k = (1, 0, 0)", "conduction_bottom_at": "zone-boundary point k = (1, 0, 0)", "least_direct_gap_eV": 1.96, "band_gap_with_spin_orbit_eV": null, "sizes_of_the_largest_moments_within_atomic_spheres_μB": {"W": 0.47}}, "ground_state": {"method": "r²SCAN+U", "program": "dft", "energy_above_hull_meV_per_atom": 31, "band_gap_eV": 1.95, "band_gap_with_spin_orbit_eV": 1.95, "magnetic_order": "ferromagnetic", "kind_of_order_is_decided_in_this_method": false}, "notes_on_the_results": {"notes": ["Both edges belong to the majority spin.", "HSE06 with spin–orbit coupling isn't set up here for magnets. The change that the coupling makes in r²SCAN+U would leave a gap of 1.95 eV, but what it does to this partly filled shell there needn't hold in HSE06.", "The remaining notes are on the crystal's structure and ground state.", "The crystal lies 31 meV per atom above another structure of this formula, one built by analogy with a form of K₂NbF₇, in space group P2_1/c.", "The magnetic order is undecided, since the lowest states are too close to rank with confidence.", "The gap depends on the order: in r²SCAN+U and on the same k-points, another state, with opposed spins and no net moment, has a gap that is 0.11 eV wider."]}, "run_times": {"this_property": ["HSE06 single point with band energies, 2 runs (20 atoms, 3×3×3 k-mesh, bands at 7 k-points, spin-polarised): 54 to 59 s each on 16 vCPUs (Intel Xeon).", "PBEsol+U single point, 2 runs (20 atoms, 12 k-points, spin-polarised): 14 to 18 s each on 4 vCPUs (Intel Xeon).", "PBEsol+U search for the lowest filling of the orbitals (20 atoms, 12 k-points, spin-polarised, light settings): 2.4 min on 4 vCPUs (Intel Xeon).", "Together these used 42 vCPU-minutes."]}}